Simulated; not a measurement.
{"subject": "A step of wet etching: the B–O bond of B(OH)₂–OSi(OH)₃, attacked in water by water, helped by H₃PO₄, with 3 further water molecules", "context": "The cluster is a free molecule that stands for one site of borosilicate glass, with no lattice to hold it. The etchant is met in hot phosphoric acid. Clusters and etchants are crossed systematically, so this needn't be a workable etch, and one step's rate isn't a film's etch rate.", "cluster_smiles": "O[Si](O)(O)[O:2][B:1](O)O", "etchant_smiles": "[OH2:3].OP(O)(O)=O", "numbered_atoms": "1 is the centre, 2 leaves it, and 3 or an atom like it attacks. Protons on N, O, S and halogens are free to move, so the names are of the starting forms.", "total_charge": 0, "method": {"search": "A learned potential (OrbMol-v2), with a correction for the solvent that we fitted to DFT, searched at random for the complexes, intermediates and saddles, with protons passing directly or by way of the other molecules. It kept only paths on which the named etchant breaks the named bond, though a water may bind the centre too, and which leave the cluster's other bonds whole. So an attack by another of the molecules, on another bond or on a capping group may be faster. Most of that search ran on a quicker network that we taught to copy the potential, which then refined the lowest. All structures are closed shells, so no path by way of radicals, or of the solid's own electrons and holes, was searched.", "structures_and_vibrations": "B3LYP-D4 in PySCF, in a C-PCM continuum of water with SMD's radii (but at least 2 Å for metals), then converged the lowest candidates, followed each saddle downhill to both its ends by relaxations in short steps, and gave the vibrations, by differences of its forces. Its basis is def2-SVP on H to F, and def2-TZVP on heavier atoms without the main groups' f functions, with diffuse functions on N, chalcogens and halogens. Every structure, vibration and energy here is from DFT or beyond. ", "energies": "Final energies are single points by PySCF, in the def2-TZVPD basis with density fitting, in SMD's continuum of water at 25 °C, with SMD18's radii for Br and I and at least 2 Å for each metal. Elements past Kr have def2's scalar-relativistic core potentials, and there is no other relativity, no spin–orbit coupling and no counterpoise correction. The second continuum is C-PCM, with 1.2 times the van der Waals radii (1.32 Å for H, and at least 2.4 Å for metals) and no surface tensions. The values in a vacuum are on the same structures. There most ions with two or more negative charges don't bind their last electrons, which only the basis holds in. CCSD(T) is a composite estimate of its basis limit in a vacuum, with ωB97M-V's solvation energy added: Hartree–Fock in quadruple zeta, MP2's correlation extrapolated from triple and quadruple zeta (both by PySCF), and Psi4's DLPNO-CCSD(T) less its local MP2 in triple zeta, with its normal cut-offs, but for a tight one on pairs and looser ones on triples. The bases are jun-cc-pV(n+d)Z for H, B to F and Al to Cl, cc-pwCVnZ for the d block, and aug-cc-pwCVnZ less its highest diffuse shell for the heavier p block, with core potentials from Cu on. The d block's outer cores and the heavier p block's d shells are correlated, and other cores are frozen. On 14 small reactions of ours, the local approximation was 0.014 eV (0.6% of their mean size) from canonical CCSD(T) on average, and at most 0.04 eV (3%), and bound every complex a little too weakly.", "charges_and_bond_orders": "Charges, Wiberg's bond orders (both in intrinsic atomic orbitals) and frontier levels are ωB97M-V's in SMD. Atoms are numbered by their lines in that point's own structure, and angles are in degrees.", "free_energies": "A free energy adds to each method's energy the zero-point and thermal terms of a rigid rotor and harmonic oscillator, with Grimme's free-rotor entropy for soft modes, at 1 mol/L. Each state is the lowest arrangement that was found for it, with no symmetry number or entropy of conformers, so values are for one bond. Changes of conformer and of hydrogen bonds, the moves of protons away from an intermediate's centre or within the reactants' and products' complexes, and a metal's uptake of water are all taken to be fast.", "barriers_and_rates": "The barrier is the largest rise in free energy along the path, from the separate reactants, their complex, or any intermediate that is reached before that rise's top. B3LYP-D4, with estimated thermal terms, judges which minima off the path are so reached. But where such a minimum seemed deep enough to raise the barrier, and its way in lay within about 30 kJ/mol of that top, ωB97M-V at 25 °C settles it for all methods. Every method's barrier is along the path that is lowest by ωB97M-V, which needn't be its own lowest. Rates are Eyring's, with no tunnelling or recrossing. The continuum is that of pure water at 25 °C at every temperature, which is a rough stand-in for a hot or concentrated bath, and its own entropy is counted in the energy. Bringing molecules together costs a gas's entropy here, so a barrier from the separate reactants probably grows too fast with temperature, by roughly 15 kJ/mol in 100 K, and these rates give no reliable activation energy."}, "known_errors": "These calculations missed their check against measurements, in every method. On 31 measured rates of molecules in water, ωB97M-V's barriers are 13 kJ/mol (17%) off on average, which is over a hundredfold in rate. It orders 49 of 53 clearly different pairs of molecules' rates rightly, but its differences are about as far off as the measured ones are large. Against 19 etch rates of Si, Ge and their compounds, each taken as one site's barrier, it's 27 kJ/mol (30%) off, and orders only 16 of 21 clear pairs rightly, so it doesn't predict selectivities. Its 22 activation energies are 30 kJ/mol (51%) too low on average. No molecule tested an oxidation, fluoride's attack on Si, or any bond of Si or Ge but Si–O, and nothing tested HfO₂, ZrO₂, a low-k film or any III–V compound but AlN. For four reactions of fluoroborates, ωB97M-V's barriers are 16 kJ/mol (17%) off on average. Water's own path also runs in such a bath, so a barrier above water's doesn't mean that this etchant slows the step. In our own tests, three new searches in place of the one, with an earlier and less thorough way of following them up, moved 102 barriers by 4 kJ/mol (6%) on average, 13 of them by over 10, and by at most 26. Converging and vibrating the structures again in a triple-zeta basis on every atom moved 21 smaller cases' barriers by 1.2 kJ/mol (1.4%) on average, and by at most 4. The forces leave out the grid's response. Adding it, on a finer grid, moved 34 structures' free energies by 0.3 kJ/mol on average (0.4% of a typical barrier), and by at most 3.", "separate_reactants": {"about": "The zero of every level is the cluster alone at 1 mol/L, and the etchant together with its waters at 1 mol/L, each in the continuum.", "cluster": {"centre": "B2", "centre's_charge": 0.99, "centre's_neighbours": [{"atoms": "B2–O4", "group": "O(Si), which leaves", "length_ang": 1.375, "bond_order": 0.94, "charge": -0.89, "hydrogen_bonds_accepted": 0}, {"atoms": "B2–O1", "group": "OH", "length_ang": 1.367, "bond_order": 1.01, "charge": -0.75, "hydrogen_bonds_accepted": 0, "angle_from_the_leaving_atom": 121}, {"atoms": "B2–O3", "group": "OH", "length_ang": 1.369, "bond_order": 1.0, "charge": -0.75, "hydrogen_bonds_accepted": 0, "angle_from_the_leaving_atom": 119}], "highest_filled_eV": -11.565, "lowest_empty_eV": 0.49}, "etchant_with_its_waters": {"molecules": "H₃PO₄ + 4 H₂O", "highest_filled_eV": -11.133}}, "mechanism": "associative: the centre takes a new group, and the bond breaks afterwards", "lowest_path_found": [{"point": "the reactants' complex", "molecules": "BSiH₅O₆ + H₃PO₄ + 4 H₂O", "free_energy_at_25_C_kJ_per_mol": {"ωB97M-V": 18.1, "PBE0-D3(BJ)": 12.3, "r²SCAN-D4": 9.6, "LC-ωPBE-D3(BJ)": 18.3, "ωB97M-V in C-PCM": 14.6}, "energy_without_thermal_terms_by_ωB97M-V_kJ_per_mol": -46.3, "centre": "B6", "centre's_charge": 0.96, "centre's_neighbours": [{"atoms": "B6–O5", "group": "O(Si), which leaves", "length_ang": 1.366, "bond_order": 0.94, "charge": -0.88, "hydrogen_bonds_accepted": 0}, {"atoms": "B6–O7", "group": "OH", "length_ang": 1.372, "bond_order": 1.0, "charge": -0.74, "hydrogen_bonds_accepted": 0, "angle_from_the_leaving_atom": 120}, {"atoms": "B6–O8", "group": "OH", "length_ang": 1.369, "bond_order": 1.01, "charge": -0.76, "hydrogen_bonds_accepted": 0, "angle_from_the_leaving_atom": 120}]}, {"point": "saddle 1", "what": "Between the two ends of its descents, B6–O9 forms.", "unstable_mode_per_cm": "195i", "that_mode_mostly_changes": ["B6–O9"], "free_energy_at_25_C_kJ_per_mol": {"ωB97M-V": 41.3, "PBE0-D3(BJ)": 41.9, "r²SCAN-D4": 37.4, "LC-ωPBE-D3(BJ)": 47.1, "ωB97M-V in C-PCM": 46.8}, "energy_without_thermal_terms_by_ωB97M-V_kJ_per_mol": -34.0, "centre": "B6", "centre's_charge": 0.92, "centre's_neighbours": [{"atoms": "B6–O5", "group": "O(Si), which leaves", "length_ang": 1.406, "bond_order": 0.88, "charge": -0.85, "hydrogen_bonds_accepted": 1}, {"atoms": "B6–O7", "group": "OH", "length_ang": 1.399, "bond_order": 0.92, "charge": -0.71, "hydrogen_bonds_accepted": 1, "angle_from_the_leaving_atom": 114}, {"atoms": "B6–O8", "group": "OH", "length_ang": 1.385, "bond_order": 0.97, "charge": -0.74, "hydrogen_bonds_accepted": 0, "angle_from_the_leaving_atom": 116}, {"atoms": "B6–O9", "group": "OH₂", "length_ang": 2.071, "bond_order": 0.25, "charge": -0.71, "hydrogen_bonds_accepted": 0, "angle_from_the_leaving_atom": 100}]}, {"point": "intermediate 1", "what": "an adduct", "molecules": "BSiH₇O₇ + H₃PO₄ + 3 H₂O", "free_energy_at_25_C_kJ_per_mol": {"ωB97M-V": 38.6, "PBE0-D3(BJ)": 35.7, "r²SCAN-D4": 32.5, "LC-ωPBE-D3(BJ)": 38.3, "ωB97M-V in C-PCM": 45.7}, "energy_without_thermal_terms_by_ωB97M-V_kJ_per_mol": -43.5, "centre": "B6", "centre's_charge": 0.89, "centre's_neighbours": [{"atoms": "B6–O5", "group": "O(Si), which leaves", "length_ang": 1.466, "bond_order": 0.77, "charge": -0.89, "hydrogen_bonds_accepted": 1}, {"atoms": "B6–O7", "group": "OH", "length_ang": 1.454, "bond_order": 0.81, "charge": -0.74, "hydrogen_bonds_accepted": 1, "angle_from_the_leaving_atom": 112}, {"atoms": "B6–O8", "group": "OH", "length_ang": 1.427, "bond_order": 0.89, "charge": -0.77, "hydrogen_bonds_accepted": 1, "angle_from_the_leaving_atom": 110}, {"atoms": "B6–O9", "group": "OH₂", "length_ang": 1.585, "bond_order": 0.56, "charge": -0.6, "hydrogen_bonds_accepted": 0, "angle_from_the_leaving_atom": 108}]}, {"point": "saddle 2", "what": "Between the two ends of its descents, H24 moves from O9 to O5 and H31 moves from O16 to O14.", "unstable_mode_per_cm": "473i", "that_mode_mostly_changes": ["O9–H24", "O5–H24"], "free_energy_at_25_C_kJ_per_mol": {"ωB97M-V": 53.7, "PBE0-D3(BJ)": 45.2, "r²SCAN-D4": 38.5, "LC-ωPBE-D3(BJ)": 49.6, "ωB97M-V in C-PCM": 53.3}, "energy_without_thermal_terms_by_ωB97M-V_kJ_per_mol": -10.1, "note": "By ωB97M-V, with the thermal terms, it lies under a neighbouring minimum, and so is no barrier from that side.", "centre": "B6", "centre's_charge": 0.9, "centre's_neighbours": [{"atoms": "B6–O5", "group": "OH(Si), which leaves", "length_ang": 1.615, "bond_order": 0.54, "charge": -0.82, "hydrogen_bonds_accepted": 0}, {"atoms": "B6–O7", "group": "OH", "length_ang": 1.444, "bond_order": 0.83, "charge": -0.78, "hydrogen_bonds_accepted": 1, "angle_from_the_leaving_atom": 106}, {"atoms": "B6–O8", "group": "OH", "length_ang": 1.43, "bond_order": 0.88, "charge": -0.79, "hydrogen_bonds_accepted": 0, "angle_from_the_leaving_atom": 107}, {"atoms": "B6–O16", "group": "OH", "length_ang": 1.456, "bond_order": 0.77, "charge": -0.7, "hydrogen_bonds_accepted": 1, "angle_from_the_leaving_atom": 107}], "other_changing_bonds": [{"atoms": "O5–H24", "length_ang": 1.157, "bond_order": 0.46}, {"atoms": "O9–H24", "length_ang": 1.271, "bond_order": 0.36}, {"atoms": "O14–H31", "length_ang": 1.088, "bond_order": 0.55}, {"atoms": "O16–H31", "length_ang": 1.366, "bond_order": 0.27}]}, {"point": "intermediate 2", "what": "an adduct", "molecules": "BSiH₇O₇ + H₃PO₄ + 3 H₂O", "free_energy_at_25_C_kJ_per_mol": {"ωB97M-V": 55.9, "PBE0-D3(BJ)": 48.7, "r²SCAN-D4": 44.3, "LC-ωPBE-D3(BJ)": 51.2, "ωB97M-V in C-PCM": 54.3}, "energy_without_thermal_terms_by_ωB97M-V_kJ_per_mol": -13.3, "centre": "B6", "centre's_charge": 0.9, "centre's_neighbours": [{"atoms": "B6–O5", "group": "OH(Si), which leaves", "length_ang": 1.603, "bond_order": 0.54, "charge": -0.78, "hydrogen_bonds_accepted": 0}, {"atoms": "B6–O7", "group": "OH", "length_ang": 1.443, "bond_order": 0.84, "charge": -0.76, "hydrogen_bonds_accepted": 1, "angle_from_the_leaving_atom": 103}, {"atoms": "B6–O8", "group": "OH", "length_ang": 1.437, "bond_order": 0.85, "charge": -0.78, "hydrogen_bonds_accepted": 1, "angle_from_the_leaving_atom": 107}, {"atoms": "B6–O16", "group": "OH", "length_ang": 1.457, "bond_order": 0.79, "charge": -0.71, "hydrogen_bonds_accepted": 1, "angle_from_the_leaving_atom": 107}]}, {"point": "saddle 3", "what": "Between the two ends of its descents, B6–O5 breaks.", "unstable_mode_per_cm": "139i", "that_mode_mostly_changes": ["O5–B6"], "free_energy_at_25_C_kJ_per_mol": {"ωB97M-V": 55.3, "PBE0-D3(BJ)": 50.5, "r²SCAN-D4": 47.1, "LC-ωPBE-D3(BJ)": 53.2, "ωB97M-V in C-PCM": 54.5}, "energy_without_thermal_terms_by_ωB97M-V_kJ_per_mol": -11.2, "note": "By ωB97M-V, with the thermal terms, it lies under a neighbouring minimum, and so is no barrier from that side.", "centre": "B6", "centre's_charge": 0.92, "centre's_neighbours": [{"atoms": "B6–O5", "group": "OH(Si), which leaves", "length_ang": 1.824, "bond_order": 0.36, "charge": -0.82, "hydrogen_bonds_accepted": 0}, {"atoms": "B6–O7", "group": "OH", "length_ang": 1.412, "bond_order": 0.88, "charge": -0.74, "hydrogen_bonds_accepted": 1, "angle_from_the_leaving_atom": 103}, {"atoms": "B6–O8", "group": "OH", "length_ang": 1.401, "bond_order": 0.93, "charge": -0.77, "hydrogen_bonds_accepted": 0, "angle_from_the_leaving_atom": 104}, {"atoms": "B6–O15", "group": "OH", "length_ang": 1.426, "bond_order": 0.84, "charge": -0.71, "hydrogen_bonds_accepted": 1, "angle_from_the_leaving_atom": 101}]}, {"point": "the products' complex", "molecules": "SiH₄O₄ + H₃PO₄ + BH₃O₃ + 3 H₂O", "free_energy_at_25_C_kJ_per_mol": {"ωB97M-V": 21.1, "PBE0-D3(BJ)": 16.6, "r²SCAN-D4": 12.5, "LC-ωPBE-D3(BJ)": 25.3, "ωB97M-V in C-PCM": 23.9}, "energy_without_thermal_terms_by_ωB97M-V_kJ_per_mol": -53.0, "centre": "B6", "centre's_charge": 0.96, "centre's_neighbours": [{"atoms": "B6–O5", "group": "OH(Si), which leaves", "length_ang": 3.029, "bond_order": 0, "charge": -0.93, "hydrogen_bonds_accepted": 0}, {"atoms": "B6–O7", "group": "OH", "length_ang": 1.382, "bond_order": 0.96, "charge": -0.73, "hydrogen_bonds_accepted": 1}, {"atoms": "B6–O8", "group": "OH", "length_ang": 1.359, "bond_order": 1.04, "charge": -0.76, "hydrogen_bonds_accepted": 0}, {"atoms": "B6–O16", "group": "OH", "length_ang": 1.375, "bond_order": 0.96, "charge": -0.71, "hydrogen_bonds_accepted": 1}]}], "barrier": {"at_25_C_kJ_per_mol": {"ωB97M-V": 55.9, "PBE0-D3(BJ)": 50.5, "r²SCAN-D4": 47.1, "LC-ωPBE-D3(BJ)": 53.2, "ωB97M-V in C-PCM": 54.5}, "range_over_the_methods_kJ_per_mol": 8.8, "that_range_as_percent_of_ωB97M-V's_barrier": 16, "by_ωB97M-V_it_runs": "from the separate reactants to intermediate 2", "its_parts_by_ωB97M-V_kJ_per_mol": {"energy_in_a_vacuum": -71.4, "the_continuum": 58.1, "zero_point_energy": 7.4, "thermal_enthalpy": -4.6, "minus_T_times_entropy": 66.5}, "the_same_rise_by_the_structures'_B3LYP-D4_kJ_per_mol": 44.2}, "rates": [{"celsius": 25, "barrier_by_ωB97M-V_kJ_per_mol": 55.9, "log10_of_the_rate_per_second_with_1_mol_per_L_of_etchant": {"ωB97M-V": 3.0, "PBE0-D3(BJ)": 3.9, "r²SCAN-D4": 4.5, "LC-ωPBE-D3(BJ)": 3.5, "ωB97M-V in C-PCM": 3.2}, "log10_of_the_dilute_rate_constant_from_the_separate_reactants_by_ωB97M-V_L_per_mol_s": 3.0}, {"celsius": 80, "barrier_by_ωB97M-V_kJ_per_mol": 68.2, "log10_of_the_rate_per_second_with_1_mol_per_L_of_etchant": {"ωB97M-V": 2.8, "PBE0-D3(BJ)": 3.6, "r²SCAN-D4": 4.1, "LC-ωPBE-D3(BJ)": 3.2, "ωB97M-V in C-PCM": 3.0}}, {"celsius": 160, "barrier_by_ωB97M-V_kJ_per_mol": 86.1, "log10_of_the_rate_per_second_with_1_mol_per_L_of_etchant": {"ωB97M-V": 2.6, "PBE0-D3(BJ)": 3.3, "r²SCAN-D4": 3.7, "LC-ωPBE-D3(BJ)": 3.0, "ωB97M-V in C-PCM": 2.7}}], "another_path": {"mechanism": "associative: the centre takes a new group, and the bond breaks afterwards", "points": ["the reactants' complex", "saddle 1", "intermediate 1", {"point": "saddle 4", "what": "Between the two ends of its descents, H29 moves from O8 to O14.", "unstable_mode_per_cm": "626i", "that_mode_mostly_changes": ["O8–H29", "O14–H29"], "free_energy_at_25_C_kJ_per_mol": {"ωB97M-V": 53.6, "PBE0-D3(BJ)": 42.2, "r²SCAN-D4": 38.1, "LC-ωPBE-D3(BJ)": 47.0, "ωB97M-V in C-PCM": 62.4}, "energy_without_thermal_terms_by_ωB97M-V_kJ_per_mol": -17.8, "note": "By ωB97M-V, with the thermal terms, it lies under a neighbouring minimum, and so is no barrier from that side.", "centre": "B6", "centre's_charge": 0.89, "centre's_neighbours": [{"atoms": "B6–O5", "group": "O(Si), which leaves", "length_ang": 1.495, "bond_order": 0.71, "charge": -0.9, "hydrogen_bonds_accepted": 1}, {"atoms": "B6–O7", "group": "OH", "length_ang": 1.464, "bond_order": 0.79, "charge": -0.75, "hydrogen_bonds_accepted": 1, "angle_from_the_leaving_atom": 110}, {"atoms": "B6–O8", "group": "OH", "length_ang": 1.514, "bond_order": 0.68, "charge": -0.68, "hydrogen_bonds_accepted": 1, "angle_from_the_leaving_atom": 109}, {"atoms": "B6–O17", "group": "OH", "length_ang": 1.442, "bond_order": 0.86, "charge": -0.78, "hydrogen_bonds_accepted": 0, "angle_from_the_leaving_atom": 107}], "other_changing_bonds": [{"atoms": "O8–H29", "length_ang": 1.254, "bond_order": 0.37}, {"atoms": "O14–H29", "length_ang": 1.169, "bond_order": 0.46}]}, {"point": "intermediate 3", "what": "an adduct", "molecules": "BSiH₆O₇⁻ + H₃PO₄ + H₃O⁺ + 2 H₂O", "free_energy_at_25_C_kJ_per_mol": {"ωB97M-V": 57.4, "PBE0-D3(BJ)": 47.8, "r²SCAN-D4": 44.8, "LC-ωPBE-D3(BJ)": 52.5, "ωB97M-V in C-PCM": 64.8}, "energy_without_thermal_terms_by_ωB97M-V_kJ_per_mol": -21.1, "centre": "B6", "centre's_charge": 0.88, "centre's_neighbours": [{"atoms": "B6–O5", "group": "O(Si), which leaves", "length_ang": 1.495, "bond_order": 0.71, "charge": -0.89, "hydrogen_bonds_accepted": 1}, {"atoms": "B6–O7", "group": "OH", "length_ang": 1.478, "bond_order": 0.76, "charge": -0.74, "hydrogen_bonds_accepted": 1, "angle_from_the_leaving_atom": 110}, {"atoms": "B6–O8", "group": "OH", "length_ang": 1.486, "bond_order": 0.74, "charge": -0.74, "hydrogen_bonds_accepted": 1, "angle_from_the_leaving_atom": 106}, {"atoms": "B6–O17", "group": "OH", "length_ang": 1.455, "bond_order": 0.84, "charge": -0.78, "hydrogen_bonds_accepted": 1, "angle_from_the_leaving_atom": 107}]}, {"point": "saddle 5", "what": "Between the two ends of its descents, B6–O5 breaks and H24 moves from O9 to O5.", "unstable_mode_per_cm": "615i", "that_mode_mostly_changes": ["O5–H24", "O9–H24"], "free_energy_at_25_C_kJ_per_mol": {"ωB97M-V": 56.3, "PBE0-D3(BJ)": 46.5, "r²SCAN-D4": 40.1, "LC-ωPBE-D3(BJ)": 49.0, "ωB97M-V in C-PCM": 59.2}, "energy_without_thermal_terms_by_ωB97M-V_kJ_per_mol": -4.2, "note": "By ωB97M-V, with the thermal terms, it lies under a neighbouring minimum, and so is no barrier from that side.", "centre": "B6", "centre's_charge": 0.9, "centre's_neighbours": [{"atoms": "B6–O5", "group": "O(Si), which leaves", "length_ang": 1.602, "bond_order": 0.56, "charge": -0.84, "hydrogen_bonds_accepted": 1}, {"atoms": "B6–O7", "group": "OH", "length_ang": 1.455, "bond_order": 0.81, "charge": -0.76, "hydrogen_bonds_accepted": 1, "angle_from_the_leaving_atom": 108}, {"atoms": "B6–O8", "group": "OH", "length_ang": 1.433, "bond_order": 0.88, "charge": -0.8, "hydrogen_bonds_accepted": 0, "angle_from_the_leaving_atom": 106}, {"atoms": "B6–O16", "group": "OH", "length_ang": 1.457, "bond_order": 0.78, "charge": -0.72, "hydrogen_bonds_accepted": 1, "angle_from_the_leaving_atom": 108}], "other_changing_bonds": [{"atoms": "O5–H24", "length_ang": 1.228, "bond_order": 0.39}, {"atoms": "O9–H24", "length_ang": 1.192, "bond_order": 0.43}]}, "the products' complex"], "barrier_at_25_C_kJ_per_mol": {"ωB97M-V": 57.4, "PBE0-D3(BJ)": 47.8, "r²SCAN-D4": 44.8, "LC-ωPBE-D3(BJ)": 52.5, "ωB97M-V in C-PCM": 64.8}}, "other_minima": [{"point": "intermediate 4", "what": "an adduct", "molecules": "BSiH₈PO₁₀ + 4 H₂O", "free_energy_at_25_C_kJ_per_mol": {"ωB97M-V": 22.2, "PBE0-D3(BJ)": 17.7, "r²SCAN-D4": 15.1, "LC-ωPBE-D3(BJ)": 18.8, "ωB97M-V in C-PCM": 18.2}, "energy_without_thermal_terms_by_ωB97M-V_kJ_per_mol": -51.3, "centre": "B6", "centre's_charge": 0.89, "centre's_neighbours": [{"atoms": "B6–O5", "group": "O(Si), which leaves", "length_ang": 1.435, "bond_order": 0.83, "charge": -0.9, "hydrogen_bonds_accepted": 0}, {"atoms": "B6–O7", "group": "OH₂", "length_ang": 1.565, "bond_order": 0.59, "charge": -0.61, "hydrogen_bonds_accepted": 0, "angle_from_the_leaving_atom": 110}, {"atoms": "B6–O8", "group": "OH", "length_ang": 1.437, "bond_order": 0.84, "charge": -0.75, "hydrogen_bonds_accepted": 1, "angle_from_the_leaving_atom": 112}, {"atoms": "B6–O12", "group": "O(P)", "length_ang": 1.473, "bond_order": 0.74, "charge": -0.85, "hydrogen_bonds_accepted": 0, "angle_from_the_leaving_atom": 115}]}, {"point": "intermediate 5", "what": "an adduct", "molecules": "BSiH₈PO₁₀ + 4 H₂O", "free_energy_at_25_C_kJ_per_mol": {"ωB97M-V": 31.0, "PBE0-D3(BJ)": 26.1, "r²SCAN-D4": 20.1, "LC-ωPBE-D3(BJ)": 28.5, "ωB97M-V in C-PCM": 26.4}, "energy_without_thermal_terms_by_ωB97M-V_kJ_per_mol": -43.0, "centre": "B6", "centre's_charge": 0.87, "centre's_neighbours": [{"atoms": "B6–O5", "group": "O(Si), which leaves", "length_ang": 1.444, "bond_order": 0.8, "charge": -0.9, "hydrogen_bonds_accepted": 0}, {"atoms": "B6–O7", "group": "OH", "length_ang": 1.46, "bond_order": 0.81, "charge": -0.77, "hydrogen_bonds_accepted": 1, "angle_from_the_leaving_atom": 114}, {"atoms": "B6–O8", "group": "OH", "length_ang": 1.451, "bond_order": 0.82, "charge": -0.76, "hydrogen_bonds_accepted": 1, "angle_from_the_leaving_atom": 107}, {"atoms": "B6–O12", "group": "O(P)", "length_ang": 1.555, "bond_order": 0.62, "charge": -0.86, "hydrogen_bonds_accepted": 0, "angle_from_the_leaving_atom": 111}]}], "ways_into_side_wells": [{"from": "the reactants' complex", "to": "intermediate 5", "point": "saddle 6", "what": "Between the two ends of its descents, B6–O12 forms.", "unstable_mode_per_cm": "200i", "that_mode_mostly_changes": ["B6–O12"], "free_energy_at_25_C_kJ_per_mol": {"ωB97M-V": 37.4, "PBE0-D3(BJ)": 36.0, "r²SCAN-D4": 31.2, "LC-ωPBE-D3(BJ)": 39.9, "ωB97M-V in C-PCM": 30.8}, "energy_without_thermal_terms_by_ωB97M-V_kJ_per_mol": -33.4, "centre": "B6", "centre's_charge": 0.91, "centre's_neighbours": [{"atoms": "B6–O5", "group": "O(Si), which leaves", "length_ang": 1.392, "bond_order": 0.9, "charge": -0.87, "hydrogen_bonds_accepted": 0}, {"atoms": "B6–O7", "group": "OH", "length_ang": 1.406, "bond_order": 0.9, "charge": -0.74, "hydrogen_bonds_accepted": 1, "angle_from_the_leaving_atom": 117}, {"atoms": "B6–O8", "group": "OH", "length_ang": 1.406, "bond_order": 0.91, "charge": -0.73, "hydrogen_bonds_accepted": 1, "angle_from_the_leaving_atom": 113}, {"atoms": "B6–O12", "group": "O(P)", "length_ang": 1.945, "bond_order": 0.32, "charge": -0.95, "hydrogen_bonds_accepted": 0, "angle_from_the_leaving_atom": 103}]}, {"from": "intermediate 5", "to": "intermediate 4", "point": "saddle 7", "what": "Between the two ends of its descents, H28 moves from O14 to O15 and H30 moves from O15 to O8.", "unstable_mode_per_cm": "523i", "that_mode_mostly_changes": ["O15–H28", "O14–H28"], "free_energy_at_25_C_kJ_per_mol": {"ωB97M-V": 30.7, "PBE0-D3(BJ)": 23.1, "r²SCAN-D4": 17.2, "LC-ωPBE-D3(BJ)": 25.5, "ωB97M-V in C-PCM": 30.0}, "energy_without_thermal_terms_by_ωB97M-V_kJ_per_mol": -33.9, "note": "By ωB97M-V, with the thermal terms, it lies under a neighbouring minimum, and so is no barrier from that side.", "centre": "B6", "centre's_charge": 0.87, "centre's_neighbours": [{"atoms": "B6–O5", "group": "O(Si), which leaves", "length_ang": 1.436, "bond_order": 0.82, "charge": -0.9, "hydrogen_bonds_accepted": 0}, {"atoms": "B6–O7", "group": "OH", "length_ang": 1.453, "bond_order": 0.81, "charge": -0.76, "hydrogen_bonds_accepted": 1, "angle_from_the_leaving_atom": 112}, {"atoms": "B6–O8", "group": "OH", "length_ang": 1.457, "bond_order": 0.81, "charge": -0.74, "hydrogen_bonds_accepted": 1, "angle_from_the_leaving_atom": 109}, {"atoms": "B6–O12", "group": "O(P)", "length_ang": 1.574, "bond_order": 0.6, "charge": -0.88, "hydrogen_bonds_accepted": 0, "angle_from_the_leaving_atom": 109}], "other_changing_bonds": [{"atoms": "O8–H30", "length_ang": 1.613, "bond_order": 0.14}, {"atoms": "O14–H28", "length_ang": 1.164, "bond_order": 0.46}, {"atoms": "O15–H28", "length_ang": 1.256, "bond_order": 0.37}]}], "net_reaction": {"about": "That bond's reaction with the neutral reagent, between separate molecules in the continuum with no explicit water, each at 1 mol/L but for water, which is pure. Against eight measured equilibria, ωB97M-V's net reactions are 28 kJ/mol (109%) too favourable for the four in which HF replaces a borate's OH, and 6 (47%) off on average for the rest.", "smiles": "O + OB(O)O[Si](O)(O)O >> OB(O)O + O[Si](O)(O)O", "free_energy_at_25_C_kJ_per_mol": {"ωB97M-V": -10.5, "PBE0-D3(BJ)": -11.5, "r²SCAN-D4": -11.2, "LC-ωPBE-D3(BJ)": -10.7, "CCSD(T)": -9.6, "ωB97M-V in C-PCM": -9.5}, "energy_without_thermal_terms_by_ωB97M-V_kJ_per_mol": 4.2}, "other_saddles_or_held_points": {"about": "These are the structures' own B3LYP-D4 energies, with no thermal terms, above the reactants' complex. None is on the paths above.", "list": [{"between": ["the products' complex", "an adduct"], "is_a_saddle": true, "energy_kJ_per_mol": 31.0, "changing_bonds_ang": ["O–B 1.88", "O–H 1.04", "O–H 1.46"]}, {"between": ["intermediate 1", "an adduct"], "is_a_saddle": true, "energy_kJ_per_mol": 35.3, "changing_bonds_ang": ["O–H 1.15", "O–H 1.27"]}, {"between": ["the products' complex", "intermediate 1"], "is_a_saddle": true, "energy_kJ_per_mol": 47.4, "changing_bonds_ang": ["O–B 2.01"]}]}, "starts_in_the_search": 9372, "series": ["B–OSi(OH)₃, with OH or F on the centre, in which what changes is the number of F groups on the centre", "B(OH)₂ bound to a bridge, in which what changes is the group that leaves", "B(OH)₂–OSi(OH)₃ with each etchant"], "structures_ang": {"the separate cluster": ["O 2.422 1.452 0.560", "B 1.533 0.458 0.258", "O 1.956 -0.838 0.142", "O 0.203 0.745 0.060", "Si -1.135 -0.137 -0.262", "O -1.400 -1.011 1.094", "O -0.992 -1.056 -1.603", "O -2.360 0.864 -0.652", "H 2.009 2.328 0.617", "H 2.907 -0.954 0.293", "H -2.158 -1.614 1.121", "H -0.351 -1.783 -1.606", "H -2.633 1.546 -0.021"], "the reactants' complex": ["O 1.215 -1.649 -1.039", "Si 2.121 -0.421 -0.439", "O 2.613 -0.635 1.091", "O 3.513 -0.332 -1.291", "O 1.198 0.905 -0.616", "B 1.030 2.252 -0.468", "O 1.989 2.988 0.181", "O -0.076 2.862 -0.996", "O -0.604 1.528 1.983", "O -1.364 -1.421 -0.354", "P -2.202 -0.238 -0.711", "O -1.635 0.593 -1.909", "O -2.458 0.757 0.452", "O -3.650 -0.637 -1.219", "O -1.101 -2.514 2.131", "O -0.045 -0.714 -3.441", "O 0.663 -0.665 2.924", "H 0.260 -1.641 -0.764", "H 1.930 -0.661 1.813", "H 3.462 -0.229 -2.253", "H 1.775 3.931 0.234", "H -0.683 2.208 -1.395", "H -4.165 -1.189 -0.605", "H -0.135 0.758 2.400", "H -0.993 2.028 2.718", "H -1.008 0.090 -2.554", "H -1.668 1.045 1.066", "H -1.249 -2.166 1.219", "H -0.729 -3.400 2.007", "H 0.542 -1.152 -2.789", "H 0.535 -0.131 -3.957", "H 0.883 -0.742 3.865", "H 0.033 -1.410 2.715"], "saddle 1": ["O 3.321 0.696 -0.301", "Si 1.983 -0.231 -0.161", "O 2.293 -1.634 -0.901", "O 1.592 -0.551 1.396", "O 0.712 0.522 -0.906", "B 0.308 1.868 -0.870", "O -0.734 2.180 -1.750", "O 1.271 2.783 -0.479", "O -0.846 1.851 0.850", "O -3.601 -1.780 -1.505", "P -2.558 -0.793 -1.172", "O -2.920 0.649 -1.690", "O -2.269 -0.590 0.361", "O -1.170 -1.189 -1.839", "O 0.250 -3.421 -0.827", "O 0.908 1.510 2.994", "O -0.665 -2.201 1.500", "H 3.161 1.653 -0.363", "H 1.621 -2.362 -0.870", "H 1.395 0.198 2.015", "H -0.950 3.125 -1.781", "H 0.998 3.710 -0.533", "H -0.427 -0.574 -1.585", "H -0.293 1.761 1.656", "H -1.393 1.040 0.812", "H -2.144 1.287 -1.708", "H -1.647 -1.283 0.824", "H -0.373 -2.917 -1.389", "H 0.296 -4.315 -1.199", "H 0.576 1.283 3.877", "H 1.571 2.206 3.137", "H 0.139 -1.642 1.607", "H -0.404 -2.839 0.799"], "intermediate 1": ["O 3.301 0.750 -0.366", "Si 1.994 -0.220 -0.186", "O 2.312 -1.603 -0.968", "O 1.714 -0.596 1.392", "O 0.670 0.513 -0.819", "B 0.146 1.855 -0.545", "O -0.853 2.249 -1.525", "O 1.225 2.758 -0.312", "O -0.725 1.781 0.777", "O -3.605 -1.734 -1.407", "P -2.568 -0.726 -1.124", "O -2.965 0.708 -1.627", "O -2.224 -0.503 0.405", "O -1.191 -1.105 -1.817", "O 0.233 -3.365 -0.887", "O 0.809 1.516 2.904", "O -0.626 -2.170 1.475", "H 3.073 1.697 -0.396", "H 1.638 -2.327 -0.943", "H 1.479 0.136 2.011", "H -0.471 2.283 -2.415", "H 0.935 3.677 -0.227", "H -0.435 -0.508 -1.526", "H -0.182 1.740 1.621", "H -1.340 1.003 0.779", "H -2.194 1.372 -1.608", "H -1.606 -1.215 0.847", "H -0.392 -2.842 -1.427", "H 0.250 -4.255 -1.269", "H 0.371 1.322 3.749", "H 1.419 2.251 3.085", "H 0.197 -1.645 1.595", "H -0.391 -2.797 0.756"], "saddle 2": ["O -1.839 1.692 0.145", "Si -2.213 0.148 -0.298", "O -2.077 -0.010 -1.899", "O -3.748 -0.116 0.176", "O -1.148 -0.883 0.442", "B -0.666 -0.742 1.976", "O -1.441 0.341 2.535", "O -0.801 -2.035 2.572", "O 0.206 -2.412 -0.869", "O 0.327 2.712 -1.000", "P 1.635 2.052 -0.414", "O 2.064 0.830 -1.154", "O 2.744 3.164 -0.615", "O 1.434 1.861 1.106", "O 2.479 -1.524 0.188", "O 0.731 -0.330 1.956", "O 0.388 -0.513 -2.806", "H -1.703 1.748 1.115", "H -1.178 -0.143 -2.309", "H -4.139 -0.994 0.052", "H -2.240 0.027 2.980", "H -1.694 -2.392 2.472", "H 1.112 -2.277 -0.475", "H -0.528 -1.635 -0.182", "H -0.525 2.384 -0.585", "H 3.381 -1.878 0.212", "H 2.562 4.021 -0.191", "H 2.510 -0.674 -0.314", "H 0.271 -1.953 -1.743", "H 1.333 -0.953 1.496", "H 1.091 0.896 1.474", "H 0.630 -0.449 -3.742", "H 1.040 0.036 -2.300"], "intermediate 2": ["O -1.360 1.512 -0.495", "Si -1.623 -0.095 -0.783", "O -1.324 -0.413 -2.328", "O -3.118 -0.538 -0.378", "O -0.535 -0.938 0.189", "B -0.367 -0.686 1.763", "O -0.777 -1.943 2.341", "O -1.169 0.461 2.090", "O 1.543 -1.796 -0.890", "O 0.935 2.713 -1.085", "P 2.193 1.919 -0.568", "O 2.484 0.686 -1.352", "O 3.378 2.943 -0.766", "O 2.049 1.705 0.963", "O -3.332 -2.404 1.487", "O 1.033 -0.350 1.983", "O 0.887 0.296 -3.559", "H -1.393 1.690 0.469", "H -0.488 -0.109 -2.796", "H -3.256 -1.245 0.321", "H -0.637 -1.957 3.299", "H -2.031 0.207 2.448", "H 2.092 -2.302 -0.270", "H 0.325 -1.360 -0.259", "H 0.047 2.281 -0.905", "H -3.967 -2.170 2.181", "H 3.289 3.797 -0.307", "H -2.439 -2.314 1.908", "H 2.010 -0.932 -1.029", "H 1.621 -1.108 1.852", "H 1.611 0.831 1.339", "H 0.795 1.138 -4.032", "H 1.525 0.478 -2.829"], "saddle 3": ["O -1.647 0.950 0.151", "Si -0.847 0.964 -1.301", "O -0.772 2.449 -1.934", "O -1.549 0.005 -2.397", "O 0.644 0.379 -0.893", "B 1.939 1.093 0.174", "O 1.214 1.989 0.990", "O 2.843 1.668 -0.728", "O 1.260 -2.036 -1.469", "O 0.964 -1.551 2.307", "P -0.427 -2.085 1.849", "O -0.855 -3.105 2.975", "O -0.425 -2.778 0.532", "O -1.482 -0.931 1.965", "O 2.422 -0.075 0.833", "O 0.367 4.243 -0.320", "O -2.257 -2.381 -1.474", "H -3.154 -2.383 -1.107", "H -0.388 3.186 -1.380", "H -1.847 -0.900 -2.089", "H 0.615 1.553 1.614", "H 2.521 2.504 -1.095", "H 0.904 -0.562 -1.200", "H 0.897 -2.352 -2.311", "H -2.526 1.357 0.206", "H -0.882 -2.756 3.884", "H 0.692 -2.440 -0.768", "H 3.000 -0.615 0.273", "H -1.500 -0.221 1.250", "H 1.509 -0.952 1.673", "H -0.257 4.783 0.188", "H 0.687 3.550 0.305", "H -1.662 -2.551 -0.705"], "the products' complex": ["O -2.362 1.897 -0.529", "Si -2.309 0.394 -1.198", "O -1.262 0.317 -2.440", "O -3.740 0.066 -1.931", "O -1.970 -0.633 0.019", "B -0.481 0.936 2.140", "O -1.571 1.785 2.154", "O -0.461 -0.177 2.920", "O 0.329 3.016 -0.650", "O 1.707 -1.747 -1.698", "P 2.189 -0.298 -1.387", "O 2.353 -0.152 0.167", "O 3.654 -0.366 -1.976", "O 1.354 0.785 -1.981", "O 1.377 -2.032 2.082", "O 0.585 1.278 1.341", "O -0.125 -2.615 -0.104", "H -2.193 1.947 0.438", "H -0.302 0.487 -2.275", "H -4.548 0.108 -1.399", "H -2.286 1.477 2.733", "H 0.275 -0.801 2.719", "H 0.762 2.339 -1.217", "H -1.344 -1.389 -0.087", "H 0.960 -2.116 -1.106", "H 2.054 -1.573 1.549", "H 4.117 0.489 -2.023", "H 1.854 -2.643 2.664", "H -0.625 2.886 -0.814", "H 1.644 0.408 0.647", "H 0.441 2.041 0.710", "H 0.344 -2.585 0.768", "H -0.417 -3.531 -0.234"], "saddle 4": ["O -1.624 2.221 1.255", "Si -1.127 0.777 1.816", "O -2.028 0.476 3.143", "O 0.494 0.831 2.199", "O -1.265 -0.362 0.667", "B -1.025 -1.828 0.831", "O -1.747 -2.570 -0.204", "O 0.428 -2.127 0.524", "O 2.048 2.026 0.393", "O -1.059 -1.994 -2.668", "P -0.023 -0.801 -2.583", "O 0.422 -0.361 -3.921", "O -0.801 0.382 -1.842", "O 1.116 -1.261 -1.631", "O 3.231 0.301 -0.997", "O 0.000 2.866 -0.944", "O -1.359 -2.171 2.191", "H -1.129 2.609 0.499", "H -2.071 -0.473 3.362", "H 0.743 1.173 3.073", "H -2.703 -2.456 -0.102", "H 1.013 -1.769 1.209", "H 1.326 2.444 -0.192", "H 1.547 1.535 1.112", "H -1.382 -2.290 -1.751", "H 2.560 1.320 -0.193", "H -1.059 0.148 -0.898", "H 3.639 0.686 -1.789", "H 0.810 -1.687 -0.586", "H -0.003 3.655 -1.508", "H -0.248 2.102 -1.512", "H 2.502 -0.285 -1.325", "H -1.227 -3.112 2.371"], "intermediate 3": ["O -1.443 2.323 1.309", "Si -0.984 0.847 1.799", "O -1.742 0.514 3.205", "O 0.665 0.940 2.011", "O -1.333 -0.293 0.688", "B -1.207 -1.770 0.886", "O -1.907 -2.480 -0.205", "O 0.240 -2.080 0.747", "O 2.074 2.319 0.254", "O -0.915 -2.050 -2.528", "P 0.037 -0.804 -2.463", "O 0.571 -0.405 -3.777", "O -0.812 0.367 -1.802", "O 1.177 -1.158 -1.429", "O 3.284 0.592 -1.130", "O -0.073 2.938 -1.048", "O -1.748 -2.075 2.201", "H -1.032 2.690 0.494", "H -1.942 -0.444 3.275", "H 1.139 0.113 2.198", "H -2.865 -2.345 -0.160", "H 0.414 -3.030 0.825", "H 1.317 2.657 -0.336", "H 1.608 1.806 0.986", "H -1.365 -2.274 -1.625", "H 2.613 1.618 -0.306", "H -1.097 0.158 -0.854", "H 2.603 -0.111 -1.255", "H 0.846 -1.556 -0.524", "H -0.171 3.699 -1.641", "H -0.308 2.136 -1.566", "H 4.020 0.169 -0.660", "H -1.664 -3.011 2.429"], "saddle 5": ["O -2.073 0.953 0.009", "Si -2.073 -0.467 -0.825", "O -1.276 -0.318 -2.229", "O -3.562 -0.954 -1.275", "O -1.350 -1.569 0.174", "B -0.742 -1.353 1.640", "O -1.453 -0.243 2.257", "O -0.839 -2.618 2.306", "O -0.113 -3.356 -0.878", "O -0.128 2.636 -0.703", "P 1.199 1.776 -0.646", "O 1.170 0.623 -1.600", "O 2.327 2.783 -1.013", "O 1.420 1.344 0.836", "O 1.998 -1.865 -0.866", "O 0.649 -0.946 1.493", "O 2.681 4.847 0.494", "H -1.912 0.774 0.980", "H -0.345 0.014 -2.142", "H -4.226 -1.142 -0.596", "H -2.236 -0.543 2.741", "H -1.741 -2.967 2.296", "H 0.774 -2.882 -1.003", "H -0.787 -2.511 -0.375", "H -0.938 2.114 -0.434", "H 2.879 -2.092 -1.198", "H 2.448 3.594 -0.406", "H 1.788 -0.955 -1.197", "H -0.454 -3.572 -1.763", "H 1.159 -1.516 0.887", "H 1.057 0.399 1.117", "H 2.801 4.588 1.422", "H 1.899 5.423 0.497"], "intermediate 4": ["O 0.901 -0.513 2.132", "Si 1.115 1.073 1.763", "O 0.141 1.971 2.731", "O 2.646 1.577 2.044", "O 0.689 1.369 0.237", "B -0.227 0.868 -0.748", "O -1.663 0.750 -0.137", "O -0.300 1.718 -1.904", "O -2.219 2.702 1.470", "O 1.949 -1.693 0.038", "P 1.216 -1.504 -1.249", "O 0.015 -0.522 -1.172", "O 0.582 -2.839 -1.789", "O 2.188 -1.026 -2.377", "O 1.161 0.720 -3.950", "O -1.312 -3.626 -0.186", "O -1.643 -1.388 1.418", "H -0.786 -1.172 1.858", "H 0.253 1.951 3.694", "H 3.380 1.131 1.596", "H -1.771 -0.069 0.439", "H -0.091 2.638 -1.687", "H -1.938 1.553 0.425", "H -1.421 2.611 2.037", "H 1.320 -1.103 1.439", "H -2.160 3.588 1.079", "H -0.143 -3.208 -1.177", "H 1.787 -0.381 -3.068", "H 0.564 0.348 -4.618", "H 0.572 1.152 -3.276", "H -1.052 -4.371 0.377", "H -1.453 -2.868 0.433", "H -2.302 -1.438 2.128"], "intermediate 5": ["O 0.706 -0.053 2.016", "Si 0.651 1.527 1.503", "O -0.143 2.453 2.593", "O 2.189 2.039 1.349", "O -0.104 1.618 0.088", "B -1.183 0.943 -0.596", "O -2.426 0.876 0.166", "O -1.291 1.553 -1.908", "O 3.065 1.076 -1.068", "O 1.497 -1.251 -0.172", "P 0.269 -1.509 -1.119", "O -0.871 -0.572 -0.760", "O -0.215 -2.968 -0.985", "O 0.786 -1.361 -2.561", "O 1.114 1.047 -3.103", "O -1.602 -3.397 1.067", "O -1.861 -0.914 2.133", "H -0.186 -0.454 2.198", "H 0.162 2.471 3.512", "H 2.637 1.777 0.508", "H -2.709 1.758 0.446", "H -2.013 1.167 -2.424", "H 4.004 1.105 -1.309", "H 2.869 0.136 -0.892", "H 1.257 -0.909 0.750", "H -2.210 -0.259 1.469", "H -0.803 -3.172 -0.136", "H 0.962 -0.347 -2.860", "H 1.812 1.280 -2.449", "H 0.259 1.382 -2.722", "H -2.478 -3.746 0.838", "H -1.767 -2.509 1.484", "H -2.380 -0.787 2.942"], "saddle 6": ["O 0.612 -0.074 2.133", "Si 0.661 1.512 1.668", "O -0.079 2.459 2.779", "O 2.217 1.930 1.495", "O -0.115 1.710 0.265", "B -1.194 1.240 -0.478", "O -2.394 1.027 0.222", "O -1.200 1.717 -1.801", "O 3.263 1.484 -0.924", "O 1.520 -1.410 0.070", "P 0.386 -1.570 -1.011", "O -0.748 -0.628 -0.782", "O -0.072 -3.064 -1.024", "O 1.101 -1.421 -2.393", "O 1.263 1.135 -2.845", "O -1.597 -3.515 1.004", "O -1.919 -0.995 2.088", "H -0.298 -0.464 2.251", "H 0.224 2.433 3.699", "H 2.636 1.759 0.605", "H -3.146 0.822 -0.352", "H -1.958 1.420 -2.324", "H 3.727 0.633 -0.936", "H 2.554 1.393 -1.601", "H 1.218 -0.981 0.930", "H -2.246 -0.323 1.443", "H -0.688 -3.297 -0.236", "H 1.226 -0.449 -2.662", "H 1.406 1.472 -3.743", "H 0.361 1.437 -2.567", "H -2.465 -3.867 0.750", "H -1.779 -2.626 1.401", "H -2.476 -0.901 2.877"], "saddle 7": ["O 0.699 -0.064 2.192", "Si 0.750 1.506 1.668", "O -0.040 2.386 2.799", "O 2.307 1.972 1.602", "O 0.097 1.614 0.194", "B -1.025 1.027 -0.483", "O -2.222 1.050 0.339", "O -1.166 1.667 -1.784", "O 3.587 0.716 -0.444", "O 1.549 -1.289 0.036", "P 0.416 -1.433 -1.052", "O -0.743 -0.501 -0.730", "O -0.113 -2.894 -1.033", "O 1.071 -1.204 -2.408", "O 0.885 1.043 -3.281", "O -1.566 -3.376 1.005", "O -1.846 -0.921 2.179", "H -0.213 -0.442 2.332", "H -0.270 3.306 2.603", "H 2.843 1.596 0.856", "H -3.019 0.831 -0.166", "H -1.966 1.378 -2.248", "H 3.414 1.152 -1.293", "H 3.017 -0.078 -0.453", "H 1.246 -0.956 0.940", "H -2.130 -0.217 1.538", "H -0.709 -3.123 -0.216", "H 1.007 -0.136 -2.867", "H 0.641 1.042 -4.222", "H 0.077 1.382 -2.770", "H -2.440 -3.714 0.755", "H -1.734 -2.505 1.448", "H -2.403 -0.816 2.965"]}, "run_times": ["search by a learned potential (OrbMol-v2) plus a model of solvation (33 atoms): 1,003 s on 32 vCPUs (AMD EPYC).", "convergence of saddles, with the descents to their ends, by B3LYP-D4 in C-PCM water, in PySCF, 13 runs (33 atoms): 152 to 2,507 s each on 16 vCPUs (AMD EPYC, Intel Xeon).", "relaxation of the lowest candidates by B3LYP-D4 in C-PCM water, in PySCF, 8 runs (33 atoms): 410 to 1,406 s each on 16 vCPUs (AMD EPYC, Intel Xeon).", "vibrations by B3LYP-D4 in C-PCM water, in PySCF, 15 runs (33 atoms): 1,212 to 2,231 s each on 32 vCPUs (AMD EPYC, Intel Xeon).", "def2-TZVPD single points in PySCF, in four functionals in SMD water, and in ωB97M-V also in C-PCM and a vacuum, 19 runs (33 atoms): 1,018 to 1,659 s each on 8 vCPUs (AMD EPYC, Intel Xeon).", "search by a learned potential (OrbMol-v2) plus a model of solvation, 3 runs (13 to 20 atoms): 172 to 636 s each on 16 vCPUs (AMD EPYC, Intel Xeon).", "relaxation of the lowest candidates by B3LYP-D4 in C-PCM water, in PySCF, 4 runs (3 to 13 atoms): 17 to 233 s each on 4 vCPUs (AMD EPYC).", "vibrations by B3LYP-D4 in C-PCM water, in PySCF, 3 runs (13 to 20 atoms): 165 to 352 s each on 16 vCPUs (AMD EPYC, Intel Xeon).", "relaxation of the lowest candidates by B3LYP-D4 in C-PCM water, in PySCF, 2 runs (20 atoms): 146 to 182 s each on 8 vCPUs (AMD EPYC).", "def2-TZVPD single points in PySCF, in four functionals in SMD water, and in ωB97M-V also in C-PCM and a vacuum, 6 runs (3 to 20 atoms): 18 to 464 s each on 4 vCPUs (AMD EPYC, Intel Xeon).", "search by a learned potential (OrbMol-v2) plus a model of solvation, 3 runs (3 to 9 atoms): 10 to 208 s each on 4 vCPUs (AMD EPYC).", "vibrations by B3LYP-D4 in C-PCM water, in PySCF, 3 runs (3 to 9 atoms): 7 to 62 s each on 4 vCPUs (AMD EPYC)."]}